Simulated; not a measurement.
{"formula": "YCuTe2", "space_group": "P3m1", "property": "point defect", "of": {"defect": "Ni on Cu's site"}, "method": {"name": "DD-RSH-CAM supercell at one k-point, with the atoms held where r²SCAN+rVV10 left them after a search in PBEsol, and corrected for its size", "program": "VASP 6.6.1, with our DFT code for the band gap and the permittivities, our DFT code for the step to the valence-band top, and pydefect 0.10.1 for the correction", "known_error": "Only four levels of V to Ni in semiconductors were checked, which were 0.5 eV from measured ones on average and up to 1.2. Any check of this hybrid's levels against measurement, here or in the notes, used r²SCAN's step from the supercell's highest filled level to the valence-band top. None was repeated with the hybrid's own step, which is used here. That step is calculated in our DFT code, and is taken to be the same in VASP."}, "notes": ["Charges from +3 to −1 were calculated, in a supercell of 48 atoms whose images lie 11.0 Å apart. There, at one mean-value k-point, away from Γ, VASP relaxed 23 defect structures with PBEsol, and then, with r²SCAN+rVV10, the best at each charge that the defect held. A relaxation stops, often at its first step in the second functional, once it is predicted to gain under 4 meV more in the first or 8 meV in the second, and that gain is counted. One that runs out of steps may have up to 50 meV left. The size correction (after Kumagai and Oba) uses a static permittivity of 13.5 to 18.2 by axis.", "Where Ni has a partly filled d or f shell, its levels are less sure, since its structures and spins come from semilocal functionals, and a hybrid too can misplace such a shell.", "Only the nearest neighbours are listed, so longer bonds may be left out.", "The remaining notes are on the crystal's structure and ground state.", "r²SCAN+rVV10 puts Cu's and Ag's filled d levels too high, so such a compound's gap is typically 0.6 to 1.1 eV too narrow, and can close.", "With spin–orbit coupling a gap in r²SCAN+rVV10 is usually too narrow, so it needn't be nearer the real one than the gap without."], "caution": "The crystal's structure or ground state is in some doubt; see the notes after the results.", "values": {"host_band_gap_eV": 1.2, "stable_charges": [1, 0], "transition_levels": [{"charges": "+1/0", "above_valence_band_eV": 0.26, "below_conduction_band_eV": 0.94}]}, "structure": {"cell": {"a": 4.323, "c": 6.856}, "sites": [["Y", "1a", 0, 0, 0], ["Cu", "1b", "1/3", "2/3", 0.3732], ["Te", "1b", "1/3", "2/3", 0.7523], ["Te", "1c", "2/3", "1/3", 0.2771]], "relaxed_in": "r²SCAN+rVV10", "starting_structure": "a calculated one from the Open Quantum Materials Database"}, "ground_state": {"method": "r²SCAN+rVV10", "program": "our DFT code", "energy_above_hull_meV_per_atom": 29, "magnetic_order": "none"}, "notes_on_the_results": {"notes": ["VASP then ran DD-RSH-CAM on three of the defect's structures and on the perfect cell, with the atoms held. Those are the states that were stable in r²SCAN or might become so, with any other spin that lay lowest in PBEsol but that neither of the two could hold, and the hybrid hasn't tested any other charge. The valence-band top is the perfect cell's highest level, moved by DD-RSH-CAM's own step from its k-point to the true top, and the gap of 1.2 eV is DD-RSH-CAM's by our DFT code. These values leave out spin–orbit coupling, which narrows the ground state's gap by 0.23 eV. The step from the perfect cell's highest filled level to the valence-band top is 0.32 eV, by two DD-RSH-CAM runs in our DFT code on r²SCAN+rVV10's structures: the perfect supercell at its one k-point, and the crystal's own cell on a k-mesh. Having only one k-point shifts that level, usually downwards through the exact exchange, and counting the step from it cancels that error. DD-RSH-CAM's share of exact exchange falls from 100% at short range to 9% at long range, which is the inverse of the crystal's electronic permittivity, and is half way between at 0.4 Å. In our tests DD-RSH-CAM gives Cu₂O its measured gap, but makes those of CuCl, CuBr and CuI 0.5 to 0.8 eV too wide.", "As the Fermi level rises through the gap, the defect's charge goes from +1 to 0. (+1/0) lies 0.26 eV above the valence-band top and 0.94 eV below the conduction-band bottom. No negative state was found to be stable in the gap.", "Counting from the valence-band top, the study from r²SCAN+rVV10's energies, in HSE06's gap of 1.1 eV, has (0/−1) at 0.41 eV. That puts (0/−1) 0.72 eV below HSE06's conduction-band bottom.", "At a charge of +1, with two unpaired electrons and 91% of the atoms' spin on one Ni, it has 4 Te at 2.53 to 2.59 Å, where Cu had 4 Te at 2.59 Å. At a charge of 0, with one unpaired electron and 97% of the atoms' spin on one Ni, it has 4 Te at 2.53 to 2.62 Å, where Cu had 4 Te at 2.59 Å.", "The remaining notes are on the crystal's structure and ground state.", "Another structure of this formula, one from the Materials Project in space group P2/m, lies 7 meV per atom below the crystal."]}, "run_times": {"this_property": ["Our DFT code, r²SCAN DFPT permittivity and Born charges with their ground state (4 atoms, 196 k-points, 700-point k-mesh for the density and further k-points of its own for the field's response): 65 s on 4 vCPUs (AMD EPYC).", "Our DFT code, RPA@r²SCAN dielectric matrix at one q-point with its ground state (4 atoms, 9 k-points, 996 empty bands, 150 eV screening cutoff): 17 s on 16 vCPUs (AMD EPYC).", "Our DFT code, DD-RSH-CAM single point, 2 runs (4 atoms, 196 k-points): 31 s each on 16 vCPUs (AMD EPYC).", "Our DFT code, DD-RSH-CAM's screened stand-in single point with band energies (4 atoms, 196 k-points, bands at 3 k-points): 49 s on 16 vCPUs (AMD EPYC).", "Our DFT code, r²SCAN single point, 2 runs (4 atoms): 6 s (108 k-points) and 9 s (450 k-points) on 4 vCPUs (AMD EPYC).", "Our DFT code, r²SCAN single point with band energies, 3 runs (4 atoms, 243 k-points): from 10 s (bands at 12 k-points) to 15 s (bands at 142 k-points) on 4 vCPUs (AMD EPYC), summing to 36 s.", "Our DFT code, HSE06 single point with band energies (4 atoms, 196 k-points, bands at 3 k-points): 43 s on 16 vCPUs (AMD EPYC).", "Our DFT code, HSE06 single point (4 atoms, 196 k-points): 27 s on 16 vCPUs (AMD EPYC).", "Our DFT code, r²SCAN single point with band energies (4 atoms, 240 k-points, bands at 4 k-points): 5 s on 4 vCPUs (AMD EPYC).", "Our DFT code, r²SCAN DFPT Γ-point phonons, permittivity and Born charges with their ground state (4 atoms, 196 k-points, 700-point k-mesh for the density and further k-points of its own for the field's response): 81 s on 4 vCPUs (AMD EPYC).", "pydefect, finite-size charge corrections, 26 runs: 2 to 3 s each on 4 vCPUs, summing to 54 s.", "Our DFT code, DD-RSH-CAM single point of the perfect supercell for the step to the valence-band top (48 atoms, 1 k-point): 20 s on 16 vCPUs (Intel Xeon).", "Our DFT code, DD-RSH-CAM single point with band edges for the step to the valence-band top (4 atoms, 196 k-points): 9 s on 16 vCPUs (Intel Xeon).", "Its runs, timed or not, include those on the perfect crystal, and the semilocal search for the defect's structures."]}}